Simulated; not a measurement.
{"step": "Ta(C2H5)(CH3)3Cl* → Ta(CH3)3Cl* + C2H5*", "face": "Al₃Ta(110)", "about": "Part of a network of reactions for the thermal atomic layer deposition of Al3Ta on itself. The slab was cut from the crystal at rev-vdW-DF2's lattice (a = 3.846, c = 8.550 Å), and is 8.1 Å thick, with its lowest 57% of atoms held and Al outermost. In rev-vdW-DF2 it had the lowest surface energy of 23 endings of 9 low-index faces that aren't polar, each in its smallest cell, at chemical potentials midway between those of the film's equilibria with its two neighbouring solids. In rev-vdW-DF2's tests of this slab with Cl, CO and an adatom, a finer k-mesh than the energies' moved an energy of adsorption by up to 0.01 eV (0.7%), a wider cell (where the site was the same) by 0.01 eV (0.6%), and more held layers by 0.04 eV (2.3%), where the percentages are of those energies' mean size.", "method": "Plane-wave PAW DFT in our DFT code. rev-vdW-DF2 made the structures and vibrations, from starts that learned potentials proposed, and r²SCAN+rVV10, optB88-vdW and RPBE are single points on those structures. optB88-vdW is close kin to rev-vdW-DF2, so their agreement shows little, and RPBE has no dispersion, so it binds large fragments too weakly. A star marks what is adsorbed. Each fragment is alone in its cell on a clean face, where a film that grows is crowded and rough. Energies are electronic, with no zero-point energy unless they say so. The slab is Al66Ta18, with its lowest 48 atoms held, in a cell of 1.40 nm² by 25 Å, with a dipole correction. Its k-mesh is 2×2 shifted for structures and 3×3 for energies, which are extrapolated from a Gaussian smearing of 0.2 eV. Each energy had a search for lower electronic states. rev-vdW-DF2's also tested for a magnet, and the other methods have spin only where it found one. Wavenumbers are with the slab held still, so by the reduced mass the stretch of a bond to one of its atoms is too low, by up to about half where that atom is much the lighter. Reactants and products are each at their lowest found, and apart, from runs that aren't among those timed here. Atoms count as bonded within 1.22 times the sum of their covalent radii plus 0.1 Å, and hollows of different stacking aren't told apart.", "search": "The learned potential PET-MAD began 18 scans and 40 guesses with the bonds half made, and refined the lowest, which it also tried at 24 other places. Another learned potential climbed from 32 copies of the lowest tops. DFT tried 4 of the lowest paths, and a lower one may exist. Moves between sites and conformers are taken to be faster than the step. One calculator jumped between all these structures, which is the likely cause of any warning on its trajectory's energy.", "known_errors": ["Against 15 barriers of small molecules on Ru, Rh, Ir and NiAl, derived from measurements (three are those of functionals that match molecular beams, one of them RPBE), the mean absolute error was 0.41 eV (46% of the mean size) in rev-vdW-DF2, 0.50 (55%) in r²SCAN+rVV10, 0.35 (39%) in optB88-vdW and 0.16 (18%) in RPBE. On average rev-vdW-DF2 put the 7 from the gas 0.56 eV (77%) too low, the 5 splittings on the surface 0.29 eV (31%) too low and the 3 recombinations 0.28 eV (22%) too high. In rev-vdW-DF2, 29 differences between them of over 0.2 eV (0.87 on average) were 58% off, and 86% had the right sign. So rev-vdW-DF2 missed our pass mark (0.2 eV and 25%, with differences under 50% off and 85% right in sign). RPBE met it. Trends between faces are barely tested. No measured case had a halogen, a precursor or a large ligand, or was on Mo or a silicide.", "In all 26 whole reactions that were checked against tabulated enthalpies (of metal halides, carbonyls and RuO₄), all four methods put the way from the gaseous precursor to the film too far uphill, by a mean 1.6 to 1.9 eV a molecule (47% to 57% of the mean size). Their spread doesn't show this error, and how it's shared among the steps is unknown.", "A random 162 steps were searched again on PET-MAD alone, about three times as hard and from another seed. In rev-vdW-DF2 its top was over 0.1 eV lower (about 14% of a typical barrier) in 24, and that much higher in 11. Only 10 of the lower ones were converged saddles that lead to the products, and those were at most 0.5 eV lower.", "As a test of the program alone, VASP made r²SCAN+rVV10 single points on the same structures for 1099 steps of smaller fragments without spin. Its barriers differed from our DFT code's by a mean 0.004 eV (0.6% of their mean size), and by at most 0.03."], "outcome": "The top is a saddle that was converged on DFT's forces, with a negative curvature along its mode. DFT relaxations from its two sides gave the structures before and after it. Those could stop at 0.05 eV/Å, so either may be a shelf and no true minimum.", "top_above_the_reactants_eV": {"rev-vdW-DF2": 0.35, "r²SCAN+rVV10": 0.37, "optB88-vdW": 0.34, "RPBE": 0.33, "range": "0.04 eV, 12% of their mean size (0.03 eV without RPBE)"}, "reaction_energy_eV": {"rev-vdW-DF2": -0.89, "r²SCAN+rVV10": -0.84, "optB88-vdW": -0.91, "RPBE": -1.24, "range": "0.40 eV, 41% of their mean size (0.07 eV without RPBE)", "signs": "agree"}, "rates": {"about": "By transition-state theory, at kT/h over the highest in free energy of the top and the two sides, with no tunnelling, diffusion or count of equivalent paths. Where two fragments meet, a constant is per site, and is to be multiplied by both coverages. The adsorbate's atoms vibrate harmonically on a rigid slab, with imaginary modes and those under 50 cm⁻¹ raised to that, which understates the entropy of what is loosely bound.", "°C": [200, 300, 400], "forward": {"rev-vdW-DF2_zero_point_change_to_the_top_eV": -0.01, "rev-vdW-DF2_prefactor_over_the_top_at_300_°C_per_s": "3.1e+12", "log10_rate_constant_per_s": {"rev-vdW-DF2": [8.9, 9.5, 10.0], "r²SCAN+rVV10": [8.6, 9.3, 9.8], "optB88-vdW": [9.0, 9.6, 10.1], "RPBE": [9.1, 9.7, 10.1], "range": [0.5, 0.4, 0.3], "range_without_RPBE": [0.4, 0.3, 0.3]}}, "backward": {"rev-vdW-DF2_zero_point_change_to_the_top_eV": 0.08, "rev-vdW-DF2_prefactor_over_the_top_at_300_°C_per_s": "8.1e+10", "log10_rate_constant_per_s": {"rev-vdW-DF2": [-3.1, -0.7, 1.0], "r²SCAN+rVV10": [-2.9, -0.5, 1.1], "optB88-vdW": [-3.2, -0.8, 0.9], "RPBE": [-6.6, -3.6, -1.5], "range": [3.7, 3.1, 2.6], "range_without_RPBE": [0.3, 0.3, 0.2]}}}, "in_rev-vdW-DF2": {"apart": {"Ta(C2H5)(CH3)3Cl*": "Ta to 4 Al and 1 Ta; C to 1 Al (×3); Cl to 1 Al", "Ta(CH3)3Cl*": "Ta to 4 Al and 1 Ta; C to 1 Al (×3); Cl to 1 Al", "C2H5*": "C to 1 Al"}, "along_the_path": {"before": {"eV_against_the_top_on_the_structures_mesh": -0.12, "parting_Ta1–C2_Å": 2.44, "bonded": "Ta to 4 Al and 1 Ta; C to 1 Al (×3); Cl to 1 Al"}, "top": {"eV_against_the_top_on_the_structures_mesh": 0.0, "parting_Ta1–C2_Å": 2.98, "bonded": "Ta to 4 Al and 1 Ta; C to 1 Al (×3); Cl to 1 Al"}, "after": {"eV_against_the_top_on_the_structures_mesh": -0.32, "parting_Ta1–C2_Å": 4.0, "bonded": "Ta to 4 Al and 1 Ta; C to 1 Al (×3); Cl to 1 Al"}}, "at_the_top": {"bonds_to_the_slab_Å": {"Ta1–Ta(s)": [2.72], "Ta1–Al(s)": [2.84, 2.9, 2.97, 3.18], "C2–Al(s)": [2.16], "C9–Al(s)": [2.15], "C13–Al(s)": [2.23], "Cl21–Al(s)": [2.41]}, "own_bonds_Å": {"C2–C5": 1.53, "Ta1–C9": 2.48, "Ta1–C13": 2.41, "Ta1–C17": 2.26, "Ta1–Cl21": 2.53}, "bader_charge_e": -1.98, "bader_charges_e": {"Ta1": 1.12, "C2": -0.6, "C5": 0.04, "C9": -0.66, "C13": -0.66, "C17": -0.4, "Cl21": -0.74}, "work_function_eV": {"clean": 4.01, "with_it": 3.68}, "d_band_centre_of_the_bonded_atoms_when_clean_eV": 0.47, "largest_move_of_a_slab_atom_Å": 0.22, "wavenumbers_cm-1": "90i 64 75 81 124 131 144 177 181 189 224 237 252 263 268 278 309 330 345 354 369 398 422 451 496 561 608 625 697 716 743 926 948 978 1151 1176 1184 1209 1226 1346 1361 1368 1374 1379 1386 1398 1419 1437 1452 2839 2852 2886 2908 2923 2926 2943 2949 2964 2969 2988 2999 3005 3029", "structure_Å": "Ta1 0.00 0.00 1.57; C2 0.74 -2.81 2.27; H3 1.62 -3.45 2.07; H4 -0.15 -3.44 2.10; C5 0.82 -2.43 3.75; H6 0.57 -3.31 4.36; H7 0.12 -1.64 4.06; H8 1.83 -2.12 4.04; C9 0.87 2.24 2.21; H10 1.93 2.48 2.34; H11 0.30 3.18 2.16; H12 0.58 1.75 3.16; C13 -1.77 1.47 2.28; H14 -1.78 2.57 2.42; H15 -2.80 1.10 2.25; H16 -1.36 1.10 3.24; C17 2.12 -0.13 2.33; H18 2.82 0.61 1.93; H19 2.62 -1.10 2.24; H20 2.04 0.08 3.42; Cl21 -1.92 -1.46 2.32; Ta(s) -0.23 -0.09 -1.15; Al(s) 1.13 -2.30 0.21; Al(s) -1.67 1.98 0.11; Al(s) -1.70 -2.21 0.03; Al(s) 1.16 2.12 0.08"}}, "run_times": ["a search for a fragment's poses with the learned potential PET-MAD (105 atoms): 1,329 s on 16 vCPUs (AMD EPYC).", "a search for a step's saddles with the learned potential PET-MAD (105 atoms): 2,103 s on 16 vCPUs (AMD EPYC).", "rev-vdW-DF2 search for a saddle and its ends in our DFT code, with the learned potential PET-MAD choosing the steps, 2 runs (105 atoms): 516 to 1,824 s each on 16 vCPUs (AMD EPYC, Intel Xeon).", "rev-vdW-DF2 relaxation of a slab in our DFT code (84 atoms): 35 s on 16 vCPUs (AMD EPYC).", "rev-vdW-DF2 single point on a slab in our DFT code, with a search for lower electronic states, 3 runs (84 to 105 atoms): 18 to 352 s each on 16 vCPUs (AMD EPYC).", "r²SCAN+rVV10 single point on a slab in our DFT code, with a search for lower electronic states, 2 runs (84 to 105 atoms): 126 to 180 s each on 16 vCPUs (AMD EPYC).", "optB88-vdW single point on a slab in our DFT code, with a search for lower electronic states, 2 runs (84 to 105 atoms): 29 to 114 s each on 16 vCPUs (AMD EPYC, Intel Xeon).", "RPBE single point on a slab in our DFT code, with a search for lower electronic states, 2 runs (84 to 105 atoms): 28 to 79 s each on 16 vCPUs (AMD EPYC, Intel Xeon).", "searches for saddles and their ends with a learned potential, and not DFT (105 atoms): 51 s on one shared H100.", "rev-vdW-DF2 force constants of an adsorbate by finite differences in our DFT code, 4 runs (105 atoms): 480 to 1,681 s each on 16 vCPUs (AMD EPYC, Intel Xeon)."]}